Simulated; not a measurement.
{"property": "adsorption energy", "adsorbate": "CHF3", "adsorbate_name": "trifluoromethane", "adsorbate_formula": "CHF3", "surface": "bare Al(111)", "series": ["Adsorption of the fluoromethanes on bare Al(111), changing the number of F", "Adsorption of compounds of C on bare Al(111), changing the ligands", "Adsorption of CHF3 on the close-packed faces of bare metals, changing the metal"], "definition": "The energy of the slab with one adsorbate, less those of the relaxed clean slab and the free adsorbate, so that a negative one means binding. It has no zero-point, thermal or spin–orbit term.", "method": "Plane-wave PAW DFT, with a dipole correction and Gaussian smearing of 0.2 eV, extrapolated to none. r²SCAN+rVV10 relaxed the slabs at a cutoff of 570 eV with a shifted 2×2 mesh, and their energies are single points with a Γ-centred 3×3 mesh. rev-vdW-DF2 and vdW-DF2 each relaxed the lowest structure and its references again, with no search of its own (so a looser form may be lower in it) and with the slab scaled to its own lattice, at 510 eV (570 for vdW-DF2). The free adsorbate is in a box, at Γ with 0.01 eV of smearing. The DFT code's cutoffs are the middle of a smooth edge, and its single points have its search for lower electronic states. The slab's runs have no spin.", "slab": "The slab was cut from the bulk crystal, with 4 atomic layers. The lowest 2 are held at the bulk's places. Its cell has 64 Al, and one adsorbate on one side, which is 0.91 per nm².", "search": "The learned potential PET-MAD with D3 and another learned potential proposed poses from 208 starts and 48 further moves. DFT took a few steps in 10 trials, and went on to relax 4. The search was for the whole molecule, and didn't look for its reactions, whose products may lie much lower. Starts were put in contact, so a barrier may lie between the gas and a structure here.", "known_errors": "Against 16 measured energies of NH₃ and small organic molecules on Cu, Ag, Au and Pt, r²SCAN+rVV10 failed our check. It missed them by 0.22 eV on average (31% of their mean), always binding too strongly, and changes between like cases by 0.22 eV (42%). The other methods' errors in the energies were 11% in rev-vdW-DF2, 34% in vdW-DF2 and 55% in RPBE (4 cases). None of those adsorbates had F. Against the RPA on its own structures, on Cu, Ru, Mo and TiN, r²SCAN+rVV10 bound molecules more strongly by 0.42 eV on average (44%, in 38 cases), and atoms and radicals by 0.45 eV (12%, in 17). rev-vdW-DF2 did so by 21% and 13%. In 70 random cases, two searches that were at least as thorough as this one differed by over 0.05 eV in five (by up to 1.2 eV, or about 50%), and in a sixth only one of them found a minimum with the molecule whole. So a lower structure is missed in a few per cent or more. In 25 cases, 1.3 to 2 times the area moved the energy by 0.02 eV on average (1%), and 0.19 at most. On ten metallic faces two more held layers moved CO's and O's energies by 0.06 eV on average (2%), and by 0.13 at most.", "adsorption_energy_eV": {"r²SCAN+rVV10": -0.17, "rev-vdW-DF2": -0.15, "vdW-DF2": -0.17}, "agreement": "The 3 functionals agree on the sign. They span 0.02 eV, or 12% of r²SCAN+rVV10's value.", "in_r²SCAN+rVV10": {"geometry": {"about": "A bond here is a distance within 0.4 Å of the sum of two covalent radii, or 0.3 Å with H.", "binding": "No atom of it is within bonding distance of the surface, and it has no ordinary hydrogen bond.", "pair_that_comes_nearest_to_a_bond_ang": {"adsorbate F to surface Al": 3.49}, "height_of_its_lowest_F_over_the_outermost_Al_ang": 3.45, "its_most_changed_bonds_free_and_adsorbed_ang": {"C–F": [[1.338, 1.335], [1.338, 1.341], [1.339, 1.341]], "C–H": [[1.091, 1.093]]}, "largest_move_in_the_slab_but_for_H_ang": {"Al": 0.02}, "shortest_distance_to_its_periodic_images_ang": 9.11}, "parts_of_the_energy_eV": {"straining_the_slab": 0.0, "straining_the_adsorbate": 0.0, "joining_the_two_in_those_shapes": -0.17}, "rVV10's_term_within_the_whole_eV": -0.11, "bader_charges_e": {"warning": "Some basins in these runs were ill defined or lay off the nuclei, so these charges are less sure than usual.", "net_on_the_adsorbate's_atoms": -0.05}, "dipole_of_the_free_adsorbate_debye": 1.56, "work_function_clean_and_covered_eV": [4.17, 4.37], "vibrations": {"about": "Harmonic and unscaled. The slab is fixed. Modes against the surface are rough, and those under 100 cm⁻¹ aren't listed.", "free_per_cm": [3102, 1376, 1375, 1133, 1128, 1125, 696, 503, 503], "adsorbed_per_cm": [3080, 1369, 1368, 1136, 1116, 1103, 693, 503, 501], "change_of_zero_point_energy_on_adsorption_eV": 0.0}, "structure": {"about": "In Å, from the slab's nearest atom, with z along the outward normal.", "cell_ang": [[11.281, 0.0, 0.0], [-5.641, 9.77, 0.0], [0.0, 0.0, 24.0]], "adsorbate": ["C -1.51 0.85 3.76", "H -0.71 0.35 3.20", "F -1.32 0.72 5.08", "F -2.70 0.31 3.46", "F -1.55 2.15 3.46"], "nearest_atoms_of_the_slab": ["Al 0.00 0.00 0.00", "Al -2.82 0.00 -0.02", "Al -1.41 2.44 -0.02", "Al -1.41 -2.44 0.02", "Al -4.23 2.44 0.00", "Al 1.41 2.44 0.01", "Al -5.64 0.00 0.00", "Al -2.82 4.88 0.00", "Al 0.00 4.88 0.00", "Al -4.23 -2.44 0.00"]}}, "as_the_other_functionals_relaxed_it": {"rev-vdW-DF2": {"lattice_longer_by_percent": 1.3, "distance_from_its_H_to_Al_ang": 3.28}, "vdW-DF2": {"lattice_longer_by_percent": 2.6, "distance_from_its_F_to_Al_ang": 3.61}}, "orbital_levels_from_the_vacuum_eV": {"about": "An empty level within 1.2 eV of the vacuum is left out.", "r²SCAN+rVV10": {"free_adsorbate": {"highest_filled": -9.95}}}, "runs_below": "They are those on the slab with its adsorbate, and any that ran out of memory. The references' had like inputs, and are left out with their warnings. The first steps were stopped after six on purpose, which the DFT code can call a failure.", "run_times": ["relaxations with a learned potential, and not DFT (69 atoms): 6 s on one shared H100.", "search for poses with the learned potential PET-MAD-S 1.6.0 and D3 (69 atoms): 609 s on 16 vCPUs (Intel Xeon).", "r²SCAN+rVV10 first steps from several poses in the DFT code, 3 runs (69 atoms): 230 to 911 s each on 8 vCPUs (Intel Xeon).", "r²SCAN+rVV10 relaxation, 3 runs (69 atoms): 28 to 127 s each on 8 vCPUs (AMD EPYC).", "r²SCAN+rVV10 forces at displaced structures, for vibrations, in the DFT code (69 atoms): 729 s on 8 vCPUs (AMD EPYC).", "r²SCAN+rVV10 single point, 3 runs (69 atoms): 43 to 297 s each on 8 vCPUs (AMD EPYC, Intel Xeon).", "rev-vdW-DF2 relaxation (69 atoms): 229 s on 8 vCPUs (Intel Xeon).", "rev-vdW-DF2 single point (69 atoms): 76 s on 8 vCPUs (Intel Xeon).", "vdW-DF2 relaxation (69 atoms): 85 s on 8 vCPUs (Intel Xeon).", "vdW-DF2 single point (69 atoms): 49 s on 8 vCPUs (AMD EPYC)."]}